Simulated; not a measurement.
{"formula": "LaCoSb2", "space_group": "I4/mmm", "property": "orbital make-up of the electronic states", "method": {"name": "r²SCAN, with Löwdin's projections of the states", "program": "our DFT code", "known_error": "In our tests on 61 crystals, our DFT code and VASP agreed within 0.05 eV on a centre and 1 point on a share nine times in ten, but another choice of orbitals often changes a share by 10 to 60% of itself, and typically moves a centre by 0.1 eV, or by 0.3 for an early metal's d and 0.7 for a metal's p."}, "notes": ["Our DFT code projects the states on free atoms' orbitals, made orthogonal by Löwdin's method, and our own script averages over energy, so counts and shares are approximate.", "A shell's centre is the mean energy of the middle 80% of its filled states, over all its element's atoms, and its marks are the means around their 10% and 90% points. Its count includes its share of the bonds, so a formally empty shell has one too.", "Energies are from the Fermi level, and states are counted down to −12 eV, or −17 for La 5d, Sb 5s and Sb 5p. A shell may have gaps between its marks, so its centre is a mean and needn't be a level. Weight in a distant band can pull a mark far out, and the centre too.", "Densities of states are of both spins, and are converged to about 5%, except beside narrow peaks and in dips. Those at the Fermi level are averaged over about 0.1 eV, so beside a steep edge they take in its tail.", "The rest of the states lies in shells that aren't named, such as most elements' outer s, or in no orbital, as between the atoms. Most metals' empty p shells aren't projected on, so their neighbours' counts and shares take in part of that weight.", "The d shell of La is wide enough to take in part of the neighbours' states, so its weight in the filled states and at the Fermi level can be too high.", "The f shell of La is empty in the free atom, so its count is mixed in from other states, and its weight in the filled states and at the Fermi level depends much on the projection.", "These states are calculated without spin–orbit coupling, which would split Sb 5p.", "The remaining notes are on the crystal's structure and ground state.", "r²SCAN puts the magnetic metals Cr, Fe and Co too low in energy beside many of their compounds, so one that has been made can seem unstable, most of all where that element is among its competing phases.", "r²SCAN can give a metal moments that are too large, or that the real one lacks, and can choose the wrong order."], "caution": "The crystal's structure or ground state is in some doubt; see the notes after the results.", "structure": {"cell": {"a": 4.437, "c": 20.13}, "sites": [["La", "4e", 0, 0, 0.1294], ["Co", "4d", 0, 0.5, 0.25], ["Sb", "4c", 0, 0.5, 0], ["Sb", "4e", 0, 0, 0.3135]], "relaxed_in": "r²SCAN", "starting_structure": "a calculated one from the Alexandria database"}, "values": {"filled_shells": {"La 5d": {"electrons_per_atom": 2.2, "centre_eV": -2.69, "lower_mark_eV": null, "upper_mark_eV": -0.6}, "La 4f": {"electrons_per_atom": 0.2, "centre_eV": -1.48, "lower_mark_eV": -4.7, "upper_mark_eV": -0.2}, "Co 3d": {"electrons_per_atom": 7.9, "centre_eV": -1.99, "lower_mark_eV": -3.6, "upper_mark_eV": -0.6}, "Sb 5s": {"electrons_per_atom": 1.6, "centre_eV": -9.56, "lower_mark_eV": -10.9, "upper_mark_eV": -5.5}, "Sb 5p": {"electrons_per_atom": 3.5, "centre_eV": -2.99, "lower_mark_eV": -5.3, "upper_mark_eV": -1.0}}, "states_at_the_fermi_level_per_eV_per_atom": 0.37, "mean_states_per_eV_per_atom_in_ranges_from_the_fermi_level": {"−1.5 to 0 eV": 0.86, "−0.3 to 0 eV": 0.55, "0 to 0.3 eV": 0.34, "0 to 1.5 eV": 0.5}, "shares_at_the_fermi_level_percent": {"Co 3d": 35, "Sb 5p": 34, "La 5d": 17, "La 4f": 6, "Sb 5s": 3, "the rest": 6}, "states_at_the_fermi_level_per_eV_per_atom_of_its_element": {"La 5d": 0.24, "La 4f": 0.091, "Co 3d": 0.51, "Sb 5s": 0.022, "Sb 5p": 0.25}}, "ground_state": {"method": "r²SCAN", "program": "our DFT code", "energy_above_hull_meV_per_atom": 95, "magnetic_order": "antiferromagnetic"}, "notes_on_the_results": {"notes": ["Part of La 5d lies far down, among the s bands, which pull its lower mark down to −8.1 eV, so that isn't given as a value.", "Within 1.5 eV of the Fermi level the density of states, per eV and atom and averaged over about 0.1 eV, is highest (1.31) at −1.00 eV. Within 1.5 eV of the Fermi level it is lowest (0.32) at +0.15 eV.", "The remaining notes are on the crystal's structure and ground state.", "Another structure of this formula, one from the Materials Project in space group P4/nmm, lies 5 meV per atom below the crystal.", "In its magnetic order, a distortion strains the crystal by up to 0.3% and shifts atoms by up to 0.04 Å, which is averaged out in the structure that is given."]}, "run_times": {"this_property": ["Our DFT code, r²SCAN single point with density of states (32 atoms, 108 k-points, 726-point k-mesh for the density of states, spin-polarised): 11 min on 16 vCPUs (Intel Xeon)."]}}